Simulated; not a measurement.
{"formula": "YbSc2Bi", "space_group": "Cmcm", "property": "magnetic ground state among collinear orders", "method": {"name": "r²SCAN+rVV10", "program": "dft", "known_error": "On metals with no moment on V to Ni or in an f shell in our tests, it told rightly whether a magnet has a net moment or is an antiferromagnet in 4 of 7, gave moments to 7 of 18 that have no magnetic order, and made weak magnets' moments several times too large. Its competing phases and elements may have used any of our builds. Put on one zero, their energies agreed within 0.13 meV per atom in nine of ten, but about one magnetic run in fifty ended in another state."}, "notes": ["The moments are spins alone, and a site's is that within a sphere whose radius is about 0.4 of its atom's shortest bond.", "A label such as Sc1 counts that element's sites, in the structure's order.", "The values with spin–orbit coupling rest on a further run, with no atom moved and the spins started along c. All the others leave it out.", "r²SCAN binds trivalent Yb too weakly, by about 0.6 eV for each Yb atom beyond its usual error, and divalent YbCl₂ by 0.4, in our tests against measurement.", "r²SCAN+rVV10 can give a metal moments that are too large, or that the real one lacks, and can choose the wrong order."], "caution": "Some of these results are doubtful; see the notes after them.", "structure": {"cell": {"a": 4.44, "b": 21.235, "c": 4.571}, "sites": [["Yb", "4c", 0, 0.1875, 0.25], ["Sc", "4c", 0, 0.5579, 0.25], ["Sc", "4c", 0, 0.9484, 0.25], ["Bi", "4c", 0, 0.3394, 0.25]], "relaxed_in": "r²SCAN+rVV10", "starting_structure": "a guess, made by putting other elements into another crystal's structure, and relaxing or resizing it with learned potentials"}, "values": {"magnetic_order": "antiferromagnetic", "kind_of_order_is_decided_in_this_method": false, "net_moment_μB_per_formula_unit": 0.0, "site_moments_μB": {"Sc1": [0.32, -0.32]}, "with_spin_orbit": {"sizes_of_spin_moments_μB": {"Sc": {"from": 0.0, "to": 0.32}}}, "without_it_on_the_same_k_points": {"sizes_of_spin_moments_μB": {"Sc": {"from": 0.0, "to": 0.31}}}, "list_of_orders": [{"order": "spins opposed in none of the Sc2–Sc2 pairs at 3.13 Å, none of the Sc1–Sc1 pairs at 4.52 Å and all of the Sc1–Sc2 pairs at 8.30 Å (0.3 μB on Sc)", "energy_meV_per_magnetic_atom": -0.9}, {"order": "parallel spins (0.3 μB on Sc)", "energy_meV_per_magnetic_atom": 0}, {"order": "the ground state's order (spins opposed in half of the Sc1–Sc1 pairs at 4.52 Å)", "energy_meV_per_magnetic_atom": 1.4}]}, "ground_state": {"method": "r²SCAN+rVV10", "program": "dft", "energy_above_hull_meV_per_atom": 0}, "notes_on_the_results": {"notes": ["By their coarse meshes of k-points, the list's energies can be several meV off.", "The magnetic order is undecided, since the lowest states are too close to rank with confidence. One of them has a net moment of 0.8 μB per formula unit, and the values are for another. Spins are parallel out to 3.36 Å, and opposed in all of the Sc1–Sc1 pairs at 4.44 Å and in none at 4.57 Å. The spins form alternating (110) layers, 4.3 Å apart.", "This is the lowest state found from 21 collinear starts. The list's distances and energies, per magnetic atom, are from rougher runs with fewer k-points, on the structure relaxed from parallel spins. With the two compared states relaxed and with the full k-points, this state lies 3.9 meV per magnetic atom below parallel spins. The order that is lowest in the list has no final run to set against this one, so the pattern of the opposed spins is in doubt. The list leaves out further states, from +9.7 up. The atoms that count as magnetic here are half of the Sc.", "r²SCAN puts ytterbium's filled 4f states too high, which often closes a gap. In that functional the crystal's electrons nearly fill whole bands, so the real one may well be a semiconductor.", "Spin–orbit coupling takes the ground state's density of states at the Fermi level from 0.64 to 2.56 per eV per atom. So large a change may come from a sharp peak, and is then unreliable."]}}